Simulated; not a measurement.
{"formula": "AgHg2AlTe4", "space_group": "I-42m", "property": "piezoelectric response", "method": {"name": "r²SCAN+rVV10, from the Berry phases and stresses of strained cells, the Born charges and the vibrations at Γ, at 0 K, with the response to a field in r²SCAN", "program": "dft", "known_error": "In our tests of r²SCAN on three crystals like wurtzite, d₃₃ was 2 to 20% from the measured one, and a soft crystal's coefficients, or those whose electrons' and atoms' parts largely cancel, can be much further off."}, "notes": ["The coefficients are the independent ones of one domain, in Voigt's notation, with x along a and y in the plane of a and b. e is for a held strain, and d for a free crystal.", "The values leave out spin–orbit coupling.", "The remaining notes are on the crystal's structure and ground state.", "The ground state's two gaps alone don't show whether spin–orbit coupling has inverted the bands.", "r²SCAN+rVV10 puts Cu's and Ag's filled d levels too high, so such a compound's gap is typically 0.6 to 1.1 eV too narrow, and can close.", "With spin–orbit coupling a gap in r²SCAN+rVV10 is usually too narrow, unless the bands are inverted, so it needn't be nearer the real one than the gap without."], "caution": "Some of these results are doubtful; see the notes after them.", "structure": {"cell": {"a": 6.434, "c": 12.532}, "sites": [["Ag", "2a", 0, 0, 0], ["Hg", "4d", 0, 0.5, 0.25], ["Al", "2b", 0, 0, 0.5], ["Te", "8i", 0.2401, 0.2401, 0.3833]], "relaxed_in": "r²SCAN+rVV10", "starting_structure": "a calculated one from the Alexandria database"}, "values": {"largest_longitudinal_e_C_per_m2": null, "largest_longitudinal_d_pC_per_N": null, "largest_shear_d_pC_per_N": null, "size_of_hydrostatic_d_pC_per_N": null, "largest_longitudinal_g_mV_m_per_N": null, "largest_thickness_coupling_k2_percent": null, "largest_shear_thickness_coupling_k2_percent": null, "largest_clamped_film_e31f_C_per_m2": null, "largest_harvesting_figure_GPa": null, "e_C_per_m2": null, "d_pC_per_N": null}, "ground_state": {"method": "r²SCAN+rVV10", "program": "dft", "energy_above_hull_meV_per_atom": 2, "magnetic_order": "none"}, "notes_on_the_results": {"notes": ["The numbers that follow are only as calculated, and are too unsure to count as results. The response to a field didn't converge with the k-points. The DFT code puts the error of ε∞ at 2.1.", "Piezoelectric stress coefficients, with x along a and y in the plane of a and b: e₁₄ = −0.25 and e₃₆ = −0.11 C/m². Strain coefficients, for a free crystal, as calculated but too unsure to count: d₁₄ = −11.7 and d₃₆ = −5.0 pC/N.", "Elastic constants, with the atoms free and no field: C₁₁ = 59.5, C₁₂ = 40.0, C₁₃ = 40.8, C₃₃ = 55.9, C₄₄ = 21.0 and C₆₆ = 20.8 GPa.", "The longitudinal e is largest in size along (x, y, z) = (0.58, 0.58, 0.58), at −0.23 C/m². Of that, +0.83 comes from the electrons with the atoms held, and −1.06 from the atoms' shifts.", "A plate's most nearly longitudinal thickness vibration has a coupling k² of up to 0.5%, with the plate's normal along (x, y, z) = (0.57, 0.57, 0.59). Along it, the static permittivity with the cell held is 17.1, and the stiffness against stretching is 74 GPa. A shear thickness vibration's k² is up to 1.7%, with the normal along the lattice's [110].", "In a film that its substrate holds in the plane, the transverse coefficient e₃₁,f, which is the charge on its faces for a stretch in the plane, is up to 0.25 C/m² in size, with the film's normal along (x, y, z) = (0.55, 0.55, 0.62). The harvesting figure e₃₁,f²/ε is up to 0.4 GPa, with the normal along (x, y, z) = (0.55, 0.55, 0.63), where the film's relative permittivity is 17.0.", "In size, the largest longitudinal d is 5.5 pC/N, along (x, y, z) = (0.58, 0.58, 0.58). The largest voltage coefficient g of a plate with electrodes on its faces, which is d over the free crystal's permittivity, both along its normal, is 35.7 mV m/N, along (x, y, z) = (0.56, 0.56, 0.61). The largest shear coefficient of any cut is 11.7 pC/N in size, with the field along a, and the shear in the plane normal to the field. The crystal isn't polar, so an equal pressure on all sides gives no polarisation.", "The electrons' and the atoms' parts largely cancel, so e and the figures that follow from it are rough."]}, "run_times": {"this_property": ["r²SCAN+rVV10 finite-difference Γ-point phonons with their ground state, 2 runs (8 atoms): 2.7 min (147 k-points) and 4.8 min (600 k-points) on 16 vCPUs (AMD EPYC).", "r²SCAN DFPT permittivity and Born charges with their ground state, 2 runs (8 atoms): 4.0 min (147 k-points, 320-point k-mesh for the field's response in a reduced basis) and 6.1 min (600 k-points, 600-point k-mesh for the field's response in a reduced basis) on 16 vCPUs.", "r²SCAN+rVV10 single point with Berry-phase polarisation (8 atoms, 7×7×7 k-mesh): 93 s on 4 vCPUs (Intel Xeon).", "r²SCAN+rVV10 single point with Berry-phase polarisation, 4 runs (8 atoms, 7×7×7 k-mesh): 47 to 62 s each on 16 vCPUs, summing to 3.9 min.", "Together these used 5.8 vCPU-hours."]}}